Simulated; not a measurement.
{"title": "Diffusion of Sn through WSi₂, by Si vacancies", "series": ["Guests in WSi₂, on the Si site", "Sn in silicides, on a non-metal's site"], "method": "Plane-wave PAW DFT in our DFT code, in a neutral periodic cell of the ideal crystal, of fixed size, at 0 K, with no zero-point energy or spin–orbit coupling. The learned potential PET-OMat-S 1.0 proposed starting structures, and gives none of the values. r²SCAN relaxed them with quicker settings: a 2×2×2 k-mesh, a smearing of 0.2 eV, coarser grids, larger cores for a host's late metals, and plane waves that fade out around 390 eV. r²SCAN's energies are single points at those structures, on a 5×5×5 mesh (interpolated from a coarser one) with that cutoff at 390 eV and a search for lower electronic and magnetic states, and are extrapolated from a smearing of 0.1 eV to none. PBEsol, RPBE and optB86b-vdW gave single points on the coarse mesh, with spin only where r²SCAN has moments and with those structures stretched to each one's own lattice, and take r²SCAN's correction for the mesh.", "search": "The potential found 14 forms and tried 41 paths between them. r²SCAN then made 8 relaxations, screened the saddles that could matter by single points, and made 4 climbing-image elastic bands, from bent starts. No saddle's vibrations were calculated. The search allows one vacancy, within 4.7 Å of the guest, and at most one host atom on a wrong site, so it leaves out clusters of vacancies. This is diffusion through the perfect lattice, while in a real film grain boundaries are often much faster.", "definitions": "The migration barrier is the highest saddle of the lowest path found on which the guest can travel without end, over the defect's lowest form. The pair has to travel as a whole, so the vacancy must also get round the guest, or leave it and come back. A binding energy is positive where the two attract. The activation energies are the highest saddle over the lone guest on its site, with and without the cost of making the vacancy, and hold at low temperature while few guests are paired. But where a vacancy costs less than the binding energy, most guests on these sites are paired in equilibrium, so the one with equilibrium vacancies counts from the pair, and equals the migration barrier. Clusters aren't allowed for. A guest that prefers another sort of site has to pay that difference too. A removed host atom goes to a reservoir at either of two limits. Each is where the host meets that pure element (body-centred cubic W; diamond-cubic Si) or, if that comes first, where the other element's vacancies cost nothing. Each method has its own limits, which are named as in r²SCAN. These are outer bounds, which ignore antisites, the host's other compounds and any that the guest would form. A relaxation volume is by how much the defect would swell the crystal at a fixed shape (which the bulk modulus also assumes), and directions are on the conventional cell's three axes.", "known_errors": "Against measurements, the main method's activation energies with equilibrium vacancies, taken at a pure element's chemical potential or midway between the two and not at these records' narrower limits, were 51% off on average (2.25 eV, and at worst 101% too high, for Mo in MoSi₂) for 10 cases in TiC, ZrC, NbC, NiAl, MoSi₂, TiSi₂, CoSi₂ and TiN, and 9 were too high. That misses our mark for the values. The other functionals erred alike. The cell's size and the search's limits explain a part. The rest, which wasn't tested, is probably that real samples are off stoichiometry, and diffuse by clusters of defects or along boundaries. So diffusion in a real film may be many decades faster. The barrier wasn't checked apart from the other terms. In tests, a final mesh 1.6 times as dense moved 9 barriers by 0.01 eV on average (0.4% of their size, and 0.03 eV at most), and 21 vacancies' formation energies by 0.03 eV on average (1.4% of their size, and 0.13 eV at most). Cells of twice the size moved 14 barriers by 0.09 eV on average (3.0% of their size, and 0.39 eV at most), and 12 vacancies' formation energies by 0.07 eV on average (2.3% of their size, and 0.29 eV at most). VASP in our DFT code's place moved 7 barriers by 0.01 eV on average (0.3% of their size, and 0.02 eV at most), and 4 vacancies' formation energies by 0.01 eV on average (0.3% of their size, and 0.02 eV at most). The search can miss a lower path or form. Of 53 routes that a test searched again, twice as hard and with other potentials, 4 ended with a saddle or a resting form over 0.1 eV lower, and 2 with one that much higher, by up to 23% of the barrier. Binding energies are less sure in proportion. The denser mesh moved 7 of them by 0.03 eV on average (9% of their size, and 0.06 eV at most), and the larger cells moved 10 by 0.04 eV (10%, and 0.14 eV at most).", "host": {"name": "WSi₂", "structure": "tetragonal MoSi₂ type", "space_group": "I4/mmm (139)", "r²SCAN lattice constants, Å": [3.212, 3.212, 7.804], "r²SCAN bulk modulus, GPa": 234, "supercell": "192 sites, at least 15.03 Å from their images", "formation energy, eV per atom": {"r²SCAN": -0.31, "PBEsol": -0.45, "RPBE": -0.3, "optB86b-vdW": -0.31}, "r²SCAN mean Bader charges, e": {"W": 0.09, "Si": -0.04}, "r²SCAN chemical potentials, in eV from the pure elements'": {"Si-rich": {"W": -0.94}}}, "values": {"migration barrier, eV": {"r²SCAN": 0.91, "PBEsol": 0.89, "RPBE": 0.83, "optB86b-vdW": 0.82}, "vacancy's formation energy, eV": {"against pure Si": {"PBEsol": 2.3, "RPBE": 1.8, "optB86b-vdW": 1.94}, "Si-rich": {"PBEsol": 2.3, "RPBE": 1.8, "optB86b-vdW": 1.94}}, "activation energy with equilibrium vacancies, eV": {"Si-rich": {"PBEsol": 2.7, "RPBE": 2.14, "optB86b-vdW": 2.27}}, "binding energy of the lowest pair, eV": {"r²SCAN": 0.54, "PBEsol": 0.5, "RPBE": 0.5, "optB86b-vdW": 0.5}, "activation energy at a fixed concentration of vacancies, eV": {"r²SCAN": 0.36, "PBEsol": 0.39, "RPBE": 0.33, "optB86b-vdW": 0.33}, "r²SCAN binding energy of a pair 4.51 Å apart, partly with the quicker settings, eV": 0.01, "the path's highest hop that moves the guest": {"in which": "the guest moves 2.08 Å", "its top over the lowest pair, eV": {"r²SCAN": 0.63, "PBEsol": 0.58, "RPBE": 0.52, "optB86b-vdW": 0.54}}, "directions": "That barrier is for travel within the (0 0 1) plane or any equivalent. A vacancy that goes further than 4.7 Å from the guest wasn't tried, and might open more directions at that barrier.", "migration barrier in all three dimensions (an upper bound), eV": {"r²SCAN": 1.82, "PBEsol": 1.7, "RPBE": 1.62, "optB86b-vdW": 1.53}}, "rates": {"about": "Each is log₁₀ of a rate in s⁻¹, as ν exp(−E/kT) with that functional's energy. ν is 5.2 THz, the frequency in a sine-shaped well of the limiting hop's r²SCAN height, length and mass. That leaves out the entropy and the number of equivalent hops, which can add two or more decades, and an error of 0.1 eV is 0.75 decades at 400 °C.", "one pair's passages over the highest saddle": {"100 °C": {"r²SCAN": 0.5, "PBEsol": 0.7, "RPBE": 1.5, "optB86b-vdW": 1.6}, "400 °C": {"r²SCAN": 5.9, "PBEsol": 6.0, "RPBE": 6.5, "optB86b-vdW": 6.5}, "800 °C": {"r²SCAN": 8.5, "PBEsol": 8.5, "RPBE": 8.8, "optB86b-vdW": 8.8}}}, "the lowest form, in r²SCAN": {"form": "The guest is on a site of Si, 0.16 Å from its centre. Empty site: Si (2.4 Å from the guest).", "guest's nearest atoms' distances, Å": {"W": [2.67, 2.67, 2.67, 2.67, 2.8], "Si": [2.76, 2.76, 2.76, 2.76, 3.21, 3.21, 3.21, 3.21]}, "guest's Bader charge, e": 0.16, "guest's Bader volume, Å³": 16.8, "guest's moment, μB": 0.0, "relaxation volume, Å³": 6.7, "atoms around the guest (x y z from it, Å)": "W -1.71 -1.71 1.12; W 1.71 -1.71 1.12; W 1.71 1.71 1.12; W -1.71 1.71 1.12; Si 1.64 1.64 -1.50; Si -1.64 -1.64 -1.50; Si 1.64 -1.64 -1.50; Si -1.64 1.64 -1.50; W 0.00 0.00 -2.80; Si 0.00 -3.21 -0.16; Si -3.21 0.00 -0.16; Si 3.21 0.00 -0.16; Si 0.00 3.21 -0.16"}, "the highest saddle, in r²SCAN": {"that atom's nearest atoms' distances, Å": {"Si": [2.37, 2.47, 2.98], "W": [2.38, 2.45, 2.72], "Sn": [2.77]}, "guest's nearest atoms' distances, Å": {"Si": [2.65, 2.66, 2.7, 2.74, 2.77, 3.13, 3.26, 3.28], "W": [2.66, 2.68, 2.72, 2.75, 2.8]}, "guest's Bader charge, e": 0.22, "guest's Bader volume, Å³": 15.5, "guest's moment, μB": 0.0, "relaxation volume, Å³": 8.7, "atoms around the guest (x y z from it, Å)": "Si -1.65 -1.64 -1.26; W -0.10 0.14 -2.65; Si 1.60 1.70 -1.29; W 1.64 -1.53 1.47; Si -0.06 0.07 2.70; W -1.75 -1.51 1.44; Si -1.70 1.73 -1.28; W 1.59 1.74 1.41; Si 1.21 -2.36 -0.79; W -1.69 1.73 1.40; Si 3.13 0.06 0.06; Si -3.26 0.08 0.08; Si -0.05 3.28 0.08"}, "path": {"about": "Energies here are r²SCAN's with the quicker settings, over form A, which is the lowest with the final ones. These hops can be repeated without end, and each round advances the guest by 1.61 Å along [0 1 0] on average.", "forms": {"A": {"energy, eV": 0.0, "form": "The guest is on a site of Si, 0.16 Å from its centre. Empty site: Si (2.4 Å from the guest)."}, "B": {"energy, eV": 0.01, "form": "The guest is on a site of Si, 0.27 Å from its centre. Empty site: Si (2.4 Å from the guest)."}, "C": {"energy, eV": 0.54, "form": "The guest is on a site of Si, 0.08 Å from its centre. Empty site: Si (3.1 Å from the guest)."}}, "hops": [{"from": "B", "to": "C", "top, eV": 0.92}, {"from": "C", "to": "B", "top, eV": 0.92}, {"from": "B", "to": "B", "in which": "the guest moves 2.08 Å", "top, eV": 0.65}]}, "run_times": ["r²SCAN relaxation of the perfect supercell, in our DFT code (192 atoms): 130 s on 16 vCPUs (AMD EPYC).", "r²SCAN single points at the full cutoff, on the fine mesh with a search for lower electronic states, and on the coarse mesh, in our DFT code, 8 runs (191 to 192 atoms): 523 to 956 s each on 32 vCPUs (AMD EPYC).", "single points in PBEsol, RPBE, optB86b-vdW, in our DFT code, 4 runs (191 to 192 atoms): 189 to 1,340 s each on 8 vCPUs (AMD EPYC).", "relaxations of a reference crystal or molecule in each functional, in our DFT code, 8 runs (1 to 8 atoms): 4 to 53 s each on 8 vCPUs (AMD EPYC).", "a search for forms and paths with the learned potential PET-OMat-S 1.0, which only proposes structures (191 atoms): 1,065 s on 8 vCPUs (AMD EPYC).", "a stretch of the search for the lowest path, which is many r²SCAN relaxations and elastic bands, in our DFT code, 2 runs (191 atoms): 719 to 2,733 s each on 16 vCPUs (AMD EPYC).", "a search for single sites' forms with the learned potential PET-OMat-S 1.0, which only proposes structures, 2 runs (191 to 192 atoms): 90 to 248 s each on 4 vCPUs (AMD EPYC, Intel Xeon).", "r²SCAN relaxations of one site, in our DFT code, 2 runs (191 to 192 atoms): 141 to 214 s each on 8 vCPUs (AMD EPYC)."]}